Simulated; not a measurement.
{"material": "amorphous Zr₀.₈Al₀.₂O₁.₉ on GaN", "family": "amorphous insulators on GaN and silicon carbide", "design": {"channel": "GaN", "host": "Zr", "guest": "Al", "share": 0.2, "nitrogen": 0}, "what": "one periodic stack of amorphous Zr₀.₈Al₀.₂O₁.₉ and GaN(0001), with two interfaces", "formula": "Al8Ga120Zr32H18N120O85", "method": "Quenched from the melt with the learned potential PET-MAD, and partly relaxed in r²SCAN with the channel's inner planes held. The barriers use this stack's line-up, HSE06 edges for the channel, and dielectric-dependent PBE0 edges for the vibrating glass. The channel is two mirrored halves, whose backs are capped with hydrogen and face each other across a gap.", "check_against_measurements": {"summary": "Barriers for holes were compared with 18 photoemission values from three groups, mostly of simple oxides on GaN. A change of insulator within one group's values was 0.63 eV off, against 1.03 eV for predicting no change, but among the metal oxides alone it was hardly better than predicting no change. Barriers for electrons failed the same check (1.6 eV off, no better than no change), and oxynitrides, the interface's own dipole and the other properties are unchecked.", "properties": {"barrier for holes": {"bar": "missed, with an error in a change of 0.63 eV, where 0.5 was allowed and predicting no change gives 1.03", "least_change_taken_as_resolved": "0.65 eV"}}, "failed": {"barrier for electrons": "an error in a change of 1.63 eV, against a bar of 0.50 and 1.60 for predicting no change"}}, "known_limit": "Against 12 measured cases on GaN and SiC, ten of this method's conduction edges were within about 0.8 eV, as often high as low. MgO's was about 3 eV too low, and that of an oxide of Al and Ti 1.5 eV too high. So a change in the barrier for electrons between insulators was no better than predicting none.", "caveats": ["By our own rule, a cell is partly crystallised if its cations' strongest Bragg peak is over half a perfect crystal's. Glassy ones have 0.15 to 0.4 of it, and some lie between.", "The hybrid's gaps of these glasses can miss those of real films by about 2 eV either way. Silica's is 9.9 eV against a measured 8.9 (Afanas'ev and Stesmans, 2000), and MgO's barriers on GaN are 2.3 eV for holes and 0.1 for electrons, against a measured 1.2 and 2.8 (Supardan and colleagues, 2019)."], "against_photoemission": "This very pair wasn't compared. In the check's ZrO₂ on GaN, the insulator's conduction edge over the channel's valence edge is 0.32 eV below one group's measured value, and the barrier for holes is 0.75 eV above one group's measured value. This design may miss by another amount.", "quench_ps": 13.8, "partly_crystallised": false, "strongest_bragg_peak_of_the_cations": 0.245, "barriers_ev": {"electrons": 1.536, "holes": 1.108}, "r2scan_gap_at_one_k_point_ev": 2.43, "largest_force_left_ev_angstrom": 0.322, "structure_from_learned_potential": {"lattice_angstrom": [[9.567, 5.524, 0.0], [-9.567, 5.524, 0.0], [0.0, 0.0, 45.013]], "sites_fractional": [["Ga", 0.0004, 0.4983, 0.6232], ["Ga", 0.1655, 0.8293, 0.6214], ["Ga", 0.0007, 0.9944, 0.6241], ["Ga", 0.1613, 0.325, 0.6241], ["Ga", 0.3306, 0.6642, 0.6239], ["Ga", 0.3338, 0.1665, 0.6212], ["Ga", 0.5045, 0.5005, 0.6223], ["Ga", 0.6654, 0.8299, 0.6229], ["Ga", 0.4988, 0.995, 0.6228], ["Ga", 0.6685, 0.3316, 0.6231], ["Ga", 0.8381, 0.6672, 0.6242], ["Ga", 0.8332, 0.1604, 0.6244], ["N", 0.1647, 0.6621, 0.608], ["N", 0.3341, 0.9985, 0.6089], ["N", 0.1642, 0.1616, 0.6088], ["N", 0.3315, 0.495, 0.6106], ["N", 0.498, 0.8293, 0.6086], ["N", 0.5031, 0.3332, 0.6082], ["N", 0.6706, 0.6663, 0.6092], ["N", 0.8352, 0.9971, 0.6096], ["N", 0.6677, 0.1629, 0.6097], ["N", 0.8334, 0.4996, 0.6091], ["N", 0.9993, 0.8311, 0.6084], ["N", 0.9982, 0.328, 0.6095], ["Ga", 0.1664, 0.6658, 0.5654], ["Ga", 0.3336, 0.9997, 0.5654], ["Ga", 0.1658, 0.1659, 0.5656], ["Ga", 0.3327, 0.4993, 0.5664], ["Ga", 0.4995, 0.8327, 0.5656], ["Ga", 0.501, 0.3336, 0.5652], ["Ga", 0.6678, 0.6669, 0.5658], ["Ga", 0.834, 0.0, 0.5661], ["Ga", 0.6672, 0.1663, 0.566], ["Ga", 0.8335, 0.5004, 0.5659], ["Ga", 0.9994, 0.8331, 0.5655], ["Ga", 0.9997, 0.3324, 0.5661], ["N", 0.0, 0.5, 0.5514], ["N", 0.1667, 0.8333, 0.5514], ["N", 0.0, 0.0, 0.5514], ["N", 0.1667, 0.3333, 0.5514], ["N", 0.3333, 0.6667, 0.5514], ["N", 0.3333, 0.1667, 0.5514], ["N", 0.5, 0.5, 0.5514], ["N", 0.6667, 0.8333, 0.5514], ["N", 0.5, 0.0, 0.5514], ["N", 0.6667, 0.3333, 0.5514], ["N", 0.8333, 0.6667, 0.5514], ["N", 0.8333, 0.1667, 0.5514], ["Ga", 0.0, 0.5, 0.5079], ["Ga", 0.1667, 0.8333, 0.5079], ["Ga", 0.0, 0.0, 0.5079], ["Ga", 0.1667, 0.3333, 0.5079], ["Ga", 0.3333, 0.6667, 0.5079], ["Ga", 0.3333, 0.1667, 0.5079], ["Ga", 0.5, 0.5, 0.5079], ["Ga", 0.6667, 0.8333, 0.5079], ["Ga", 0.5, 0.0, 0.5079], ["Ga", 0.6667, 0.3333, 0.5079], ["Ga", 0.8333, 0.6667, 0.5079], ["Ga", 0.8333, 0.1667, 0.5079], ["N", 0.1667, 0.6667, 0.4937], ["N", 0.3333, 1.0, 0.4937], ["N", 0.1667, 0.1667, 0.4937], ["N", 0.3333, 0.5, 0.4937], ["N", 0.5, 0.8333, 0.4937], ["N", 0.5, 0.3333, 0.4937], ["N", 0.6667, 0.6667, 0.4937], ["N", 0.8333, 1.0, 0.4937], ["N", 0.6667, 0.1667, 0.4937], ["N", 0.8333, 0.5, 0.4937], ["N", 0.0, 0.8333, 0.4937], ["N", 1.0, 0.3333, 0.4937], ["Ga", 0.1667, 0.6667, 0.4502], ["Ga", 0.3333, 1.0, 0.4502], ["Ga", 0.1667, 0.1667, 0.4502], ["Ga", 0.3333, 0.5, 0.4502], ["Ga", 0.5, 0.8333, 0.4502], ["Ga", 0.5, 0.3333, 0.4502], ["Ga", 0.6667, 0.6667, 0.4502], ["Ga", 0.8333, 1.0, 0.4502], ["Ga", 0.6667, 0.1667, 0.4502], ["Ga", 0.8333, 0.5, 0.4502], ["Ga", 0.0, 0.8333, 0.4502], ["Ga", 1.0, 0.3333, 0.4502], ["N", 0.0, 0.5, 0.436], ["N", 0.1667, 0.8333, 0.436], ["N", 0.0, 0.0, 0.436], ["N", 0.1667, 0.3333, 0.436], ["N", 0.3333, 0.6667, 0.436], ["N", 0.3333, 0.1667, 0.436], ["N", 0.5, 0.5, 0.436], ["N", 0.6667, 0.8333, 0.436], ["N", 0.5, 0.0, 0.436], ["N", 0.6667, 0.3333, 0.436], ["N", 0.8333, 0.6667, 0.436], ["N", 0.8333, 0.1667, 0.436], ["Ga", 0.0, 0.5, 0.3925], ["Ga", 0.1667, 0.8333, 0.3925], ["Ga", 0.0, 0.0, 0.3925], ["Ga", 0.1667, 0.3333, 0.3925], ["Ga", 0.3333, 0.6667, 0.3925], ["Ga", 0.3333, 0.1667, 0.3925], ["Ga", 0.5, 0.5, 0.3925], ["Ga", 0.6667, 0.8333, 0.3925], ["Ga", 0.5, 0.0, 0.3925], ["Ga", 0.6667, 0.3333, 0.3925], ["Ga", 0.8333, 0.6667, 0.3925], ["Ga", 0.8333, 0.1667, 0.3925], ["N", 0.1667, 0.6667, 0.3783], ["N", 0.3333, 1.0, 0.3783], ["N", 0.1667, 0.1667, 0.3783], ["N", 0.3333, 0.5, 0.3783], ["N", 0.5, 0.8333, 0.3783], ["N", 0.5, 0.3333, 0.3783], ["N", 0.6667, 0.6667, 0.3783], ["N", 0.8333, 1.0, 0.3783], ["N", 0.6667, 0.1667, 0.3783], ["N", 0.8333, 0.5, 0.3783], ["N", 0.0, 0.8333, 0.3783], ["N", 1.0, 0.3333, 0.3783], ["H", 0.3333, 1.0, 0.3556], ["H", 0.1667, 0.1667, 0.3556], ["H", 0.3333, 0.5, 0.3556], ["H", 0.5, 0.8333, 0.3556], ["H", 0.6667, 0.6667, 0.3556], ["H", 0.6667, 0.1667, 0.3556], ["H", 0.8333, 0.5, 0.3556], ["H", 0.0, 0.8333, 0.3556], ["H", 1.0, 0.3333, 0.3556], ["Ga", 0.9947, 0.5027, 0.0015], ["Ga", 0.1669, 0.8328, 0.0036], ["Ga", 0.9981, 0.0026, 0.0004], ["Ga", 0.1644, 0.3334, 0.9972], ["Ga", 0.3252, 0.6653, 0.9995], ["Ga", 0.335, 0.1703, 0.0027], ["Ga", 0.4988, 0.5056, 0.9994], ["Ga", 0.6681, 0.8364, 0.9997], ["Ga", 0.4978, 0.0025, 0.0023], ["Ga", 0.6638, 0.3336, 0.0], ["Ga", 0.8279, 0.664, 0.9995], ["Ga", 0.8332, 0.1677, 0.9994], ["N", 0.1633, 0.6651, 0.016], ["N", 0.3323, 0.0018, 0.0165], ["N", 0.1657, 0.1703, 0.014], ["N", 0.3284, 0.4989, 0.0133], ["N", 0.4964, 0.8314, 0.013], ["N", 0.5007, 0.3401, 0.0143], ["N", 0.6649, 0.6694, 0.0143], ["N", 0.833, 0.0026, 0.0147], ["N", 0.669, 0.1701, 0.0147], ["N", 0.8268, 0.4995, 0.0152], ["N", 0.9953, 0.8328, 0.0136], ["N", 0.0001, 0.3355, 0.0127], ["Ga", 0.1667, 0.666, 0.0586], ["Ga", 0.3336, 0.0003, 0.059], ["Ga", 0.1664, 0.1678, 0.0576], ["Ga", 0.3324, 0.4992, 0.057], ["Ga", 0.4995, 0.8324, 0.0572], ["Ga", 0.501, 0.3351, 0.0577], ["Ga", 0.6665, 0.6669, 0.0575], ["Ga", 0.8332, 0.0003, 0.0577], ["Ga", 0.6679, 0.1679, 0.0578], ["Ga", 0.8322, 0.5, 0.058], ["Ga", 0.9985, 0.8329, 0.0575], ["Ga", 0.0006, 0.3334, 0.057], ["N", 0.0, 0.5, 0.0719], ["N", 0.1667, 0.8333, 0.0719], ["N", 0.0, 0.0, 0.0719], ["N", 0.1667, 0.3333, 0.0719], ["N", 0.3333, 0.6667, 0.0719], ["N", 0.3333, 0.1667, 0.0719], ["N", 0.5, 0.5, 0.0719], ["N", 0.6667, 0.8333, 0.0719], ["N", 0.5, 0.0, 0.0719], ["N", 0.6667, 0.3333, 0.0719], ["N", 0.8333, 0.6667, 0.0719], ["N", 0.8333, 0.1667, 0.0719], ["Ga", 0.0, 0.5, 0.1154], ["Ga", 0.1667, 0.8333, 0.1154], ["Ga", 0.0, 0.0, 0.1154], ["Ga", 0.1667, 0.3333, 0.1154], ["Ga", 0.3333, 0.6667, 0.1154], ["Ga", 0.3333, 0.1667, 0.1154], ["Ga", 0.5, 0.5, 0.1154], ["Ga", 0.6667, 0.8333, 0.1154], ["Ga", 0.5, 0.0, 0.1154], ["Ga", 0.6667, 0.3333, 0.1154], ["Ga", 0.8333, 0.6667, 0.1154], ["Ga", 0.8333, 0.1667, 0.1154], ["N", 0.1667, 0.6667, 0.1296], ["N", 0.3333, 1.0, 0.1296], ["N", 0.1667, 0.1667, 0.1296], ["N", 0.3333, 0.5, 0.1296], ["N", 0.5, 0.8333, 0.1296], ["N", 0.5, 0.3333, 0.1296], ["N", 0.6667, 0.6667, 0.1296], ["N", 0.8333, 1.0, 0.1296], ["N", 0.6667, 0.1667, 0.1296], ["N", 0.8333, 0.5, 0.1296], ["N", 0.0, 0.8333, 0.1296], ["N", 1.0, 0.3333, 0.1296], ["Ga", 0.1667, 0.6667, 0.1731], ["Ga", 0.3333, 1.0, 0.1731], ["Ga", 0.1667, 0.1667, 0.1731], ["Ga", 0.3333, 0.5, 0.1731], ["Ga", 0.5, 0.8333, 0.1731], ["Ga", 0.5, 0.3333, 0.1731], ["Ga", 0.6667, 0.6667, 0.1731], ["Ga", 0.8333, 1.0, 0.1731], ["Ga", 0.6667, 0.1667, 0.1731], ["Ga", 0.8333, 0.5, 0.1731], ["Ga", 0.0, 0.8333, 0.1731], ["Ga", 1.0, 0.3333, 0.1731], ["N", 0.0, 0.5, 0.1873], ["N", 0.1667, 0.8333, 0.1873], ["N", 0.0, 0.0, 0.1873], ["N", 0.1667, 0.3333, 0.1873], ["N", 0.3333, 0.6667, 0.1873], ["N", 0.3333, 0.1667, 0.1873], ["N", 0.5, 0.5, 0.1873], ["N", 0.6667, 0.8333, 0.1873], ["N", 0.5, 0.0, 0.1873], ["N", 0.6667, 0.3333, 0.1873], ["N", 0.8333, 0.6667, 0.1873], ["N", 0.8333, 0.1667, 0.1873], ["Ga", 0.0, 0.5, 0.2308], ["Ga", 0.1667, 0.8333, 0.2308], ["Ga", 0.0, 0.0, 0.2308], ["Ga", 0.1667, 0.3333, 0.2308], ["Ga", 0.3333, 0.6667, 0.2308], ["Ga", 0.3333, 0.1667, 0.2308], ["Ga", 0.5, 0.5, 0.2308], ["Ga", 0.6667, 0.8333, 0.2308], ["Ga", 0.5, 0.0, 0.2308], ["Ga", 0.6667, 0.3333, 0.2308], ["Ga", 0.8333, 0.6667, 0.2308], ["Ga", 0.8333, 0.1667, 0.2308], ["N", 0.1667, 0.6667, 0.245], ["N", 0.3333, 1.0, 0.245], ["N", 0.1667, 0.1667, 0.245], ["N", 0.3333, 0.5, 0.245], ["N", 0.5, 0.8333, 0.245], ["N", 0.5, 0.3333, 0.245], ["N", 0.6667, 0.6667, 0.245], ["N", 0.8333, 1.0, 0.245], ["N", 0.6667, 0.1667, 0.245], ["N", 0.8333, 0.5, 0.245], ["N", 0.0, 0.8333, 0.245], ["N", 1.0, 0.3333, 0.245], ["H", 0.3333, 1.0, 0.2677], ["H", 0.1667, 0.1667, 0.2677], ["H", 0.3333, 0.5, 0.2677], ["H", 0.5, 0.8333, 0.2677], ["H", 0.6667, 0.6667, 0.2677], ["H", 0.6667, 0.1667, 0.2677], ["H", 0.8333, 0.5, 0.2677], ["H", 0.0, 0.8333, 0.2677], ["H", 1.0, 0.3333, 0.2677], ["O", 0.4328, 0.51, 0.7814], ["O", 0.7055, 0.6668, 0.7192], ["O", 0.5249, 0.8321, 0.918], ["O", 0.2048, 0.1885, 0.7171], ["O", 0.602, 0.0159, 0.8648], ["Zr", 0.6886, 0.5202, 0.6922], ["O", 0.2292, 0.6334, 0.7278], ["O", 0.7851, 0.4327, 0.7184], ["O", 0.2755, 0.6336, 0.9591], ["O", 0.9236, 0.7921, 0.8351], ["O", 0.5776, 0.4272, 0.7596], ["Al", 0.1526, 0.4329, 0.8772], ["O", 0.0019, 0.9738, 0.6658], ["O", 0.8913, 0.5237, 0.8215], ["Zr", 0.1158, 0.6883, 0.7568], ["O", 0.3723, 0.9701, 0.8278], ["Zr", 0.6433, 0.959, 0.6914], ["Zr", 0.7002, 0.013, 0.7714], ["Zr", 0.8234, 0.1383, 0.8571], ["O", 0.0271, 0.0284, 0.9593], ["Zr", 0.3414, 0.3587, 0.6861], ["O", 0.7258, 0.0056, 0.8147], ["O", 0.8945, 0.1865, 0.7671], ["O", 0.8442, 0.1529, 0.958], ["O", 0.6254, 0.8056, 0.7635], ["O", 0.1907, 0.5537, 0.9063], ["O", 0.8346, 0.7895, 0.9025], ["O", 0.8961, 0.9578, 0.7819], ["Zr", 0.5128, 0.8071, 0.8736], ["Zr", 0.0079, 0.8519, 0.8771], ["O", 0.2865, 0.3858, 0.8894], ["O", 0.4092, 0.1631, 0.7448], ["Zr", 0.5125, 0.453, 0.8771], ["Zr", 0.3041, 0.5171, 0.8142], ["O", 0.7402, 0.6716, 0.7965], ["O", 0.3526, 0.0713, 0.9143], ["Zr", 0.6552, 0.0197, 0.9322], ["O", 0.1987, 0.2932, 0.8281], ["O", 0.5074, 0.3386, 0.7058], ["Al", 0.8901, 0.3859, 0.8016], ["O", 0.9149, 0.523, 0.9112], ["O", 0.8537, 0.675, 0.6665], ["O", 0.6646, 0.4729, 0.848], ["Zr", 0.842, 0.4952, 0.8676], ["Zr", 0.6318, 0.2851, 0.7492], ["O", 0.6984, 0.8534, 0.9592], ["O", 0.2901, 0.981, 0.7042], ["O", 0.427, 0.2568, 0.8002], ["O", 0.1665, 0.3419, 0.772], ["O", 0.3095, 0.6733, 0.6635], ["Zr", 0.2229, 0.7464, 0.8407], ["Zr", 0.3654, 0.0518, 0.7889], ["Al", 0.4989, 0.166, 0.9417], ["Zr", 0.001, 0.1082, 0.6974], ["O", 0.475, 0.8291, 0.7166], ["Zr", 0.4153, 0.6579, 0.7467], ["O", 0.6524, 0.3293, 0.958], ["O", 0.3929, 0.71, 0.8373], ["O", 0.5195, 0.0357, 0.9624], ["Al", 0.031, 0.3451, 0.7513], ["O", 0.6466, 0.1551, 0.7125], ["O", 0.9361, 0.2706, 0.8202], ["Al", 0.0153, 0.8163, 0.6854], ["O", 0.966, 0.5262, 0.9623], ["O", 0.5033, 0.6098, 0.9018], ["Al", 0.2026, 0.0222, 0.7352], ["O", 0.5502, 0.0648, 0.772], ["O", 0.9634, 0.0519, 0.8414], ["O", 0.68, 0.8079, 0.8582], ["Al", 0.9309, 0.6875, 0.8055], ["Zr", 0.4334, 0.0565, 0.8738], ["Zr", 0.9911, 0.1544, 0.9284], ["O", 0.094, 0.8159, 0.9138], ["O", 0.7886, 0.6318, 0.9586], ["Zr", 0.1797, 0.9927, 0.939], ["O", 0.4658, 0.5117, 0.8365], ["Zr", 0.2678, 0.7746, 0.6933], ["O", 0.6551, 0.8389, 0.6628], ["O", 0.1468, 0.8172, 0.6615], ["O", 0.335, 0.8477, 0.8794], ["Zr", 0.4662, 0.1425, 0.6899], ["O", 0.4074, 0.2446, 0.8692], ["O", 0.4961, 0.9975, 0.6648], ["O", 0.3545, 0.1966, 0.6617], ["O", 0.5192, 0.5033, 0.6638], ["O", 0.1534, 0.2875, 0.6654], ["O", 0.1881, 0.1081, 0.7728], ["O", 0.8295, 0.1436, 0.6672], ["O", 0.0133, 0.9243, 0.7205], ["Zr", 0.3261, 0.5131, 0.9332], ["O", 0.8143, 0.0561, 0.9031], ["Zr", 0.8492, 0.3281, 0.6894], ["O", 0.1646, 0.3311, 0.9532], ["Zr", 0.1098, 0.6537, 0.9325], ["O", 0.2998, 0.654, 0.7816], ["O", 0.6751, 0.3277, 0.6643], ["Zr", 0.3471, 0.3148, 0.7573], ["O", 0.0263, 0.259, 0.8839], ["O", 0.2355, 0.9035, 0.7587], ["O", 0.1166, 0.7419, 0.8041], ["O", 0.1803, 0.8321, 0.9631], ["O", 0.1936, 0.0028, 0.8594], ["Al", 0.7823, 0.4848, 0.9386], ["Zr", 0.1929, 0.1835, 0.8652], ["O", 0.351, 0.1604, 0.9624], ["Zr", 0.6814, 0.7022, 0.9306], ["O", 0.721, 0.3249, 0.788], ["Zr", 0.8272, 0.7999, 0.7495], ["O", 0.1529, 0.5179, 0.8445], ["O", 0.4894, 0.5397, 0.9587], ["O", 0.0897, 0.064, 0.9045], ["O", 0.0417, 0.6859, 0.8654], ["O", 0.5969, 0.1476, 0.9111], ["O", 0.9365, 0.7077, 0.7652], ["O", 0.9946, 0.2963, 0.714], ["O", 0.3646, 0.4714, 0.7245], ["O", 0.8034, 0.3053, 0.8648], ["Zr", 0.7829, 0.8497, 0.8214], ["O", 0.6671, 0.4889, 0.9081], ["Zr", 0.5813, 0.4644, 0.8051], ["Zr", 0.0312, 0.1616, 0.7987], ["O", 0.9776, 0.4674, 0.6629], ["O", 0.0685, 0.7219, 0.7126], ["O", 0.0021, 0.4695, 0.7697], ["O", 0.8081, 0.9897, 0.7196]]}, "structure_after_r2scan": {"lattice_angstrom": [[9.567, 5.524, 0.0], [-9.567, 5.524, 0.0], [0.0, 0.0, 45.013]], "sites_fractional": [["Ga", 0.0016, 0.5004, 0.6227], ["Ga", 0.1674, 0.8314, 0.6212], ["Ga", 0.0024, 0.9965, 0.6243], ["Ga", 0.1631, 0.327, 0.6237], ["Ga", 0.3322, 0.6663, 0.6238], ["Ga", 0.336, 0.1691, 0.6219], ["Ga", 0.5071, 0.5028, 0.6219], ["Ga", 0.6674, 0.8328, 0.6227], ["Ga", 0.4998, 0.9976, 0.6234], ["Ga", 0.6694, 0.3336, 0.6237], ["Ga", 0.84, 0.6694, 0.6244], ["Ga", 0.8355, 0.1633, 0.6242], ["N", 0.1665, 0.6643, 0.6079], ["N", 0.336, 0.0014, 0.609], ["N", 0.1665, 0.1632, 0.6089], ["N", 0.3335, 0.4971, 0.6106], ["N", 0.4994, 0.8322, 0.6087], ["N", 0.5047, 0.3349, 0.6082], ["N", 0.673, 0.6691, 0.6092], ["N", 0.8377, 0.9999, 0.6095], ["N", 0.669, 0.1652, 0.61], ["N", 0.834, 0.5013, 0.6092], ["N", 0.0008, 0.8331, 0.6084], ["N", 0.0001, 0.3304, 0.6094], ["Ga", 0.1666, 0.666, 0.5653], ["Ga", 0.3341, 0.0004, 0.5656], ["Ga", 0.1661, 0.1659, 0.5657], ["Ga", 0.3329, 0.4996, 0.5663], ["Ga", 0.4996, 0.8332, 0.5657], ["Ga", 0.5011, 0.3336, 0.5654], ["Ga", 0.6683, 0.6674, 0.5658], ["Ga", 0.8344, 0.0004, 0.5661], ["Ga", 0.6672, 0.1666, 0.5662], ["Ga", 0.8332, 0.5006, 0.566], ["Ga", 0.9994, 0.8333, 0.5655], ["Ga", 0.9999, 0.3327, 0.5659], ["N", 0.0, 0.5, 0.5514], ["N", 0.1667, 0.8333, 0.5514], ["N", 0.0, 0.0, 0.5514], ["N", 0.1667, 0.3333, 0.5514], ["N", 0.3333, 0.6667, 0.5514], ["N", 0.3333, 0.1667, 0.5514], ["N", 0.5, 0.5, 0.5514], ["N", 0.6667, 0.8333, 0.5514], ["N", 0.5, 0.0, 0.5514], ["N", 0.6667, 0.3333, 0.5514], ["N", 0.8333, 0.6667, 0.5514], ["N", 0.8333, 0.1667, 0.5514], ["Ga", 0.0, 0.5, 0.5079], ["Ga", 0.1667, 0.8333, 0.5079], ["Ga", 0.0, 0.0, 0.5079], ["Ga", 0.1667, 0.3333, 0.5079], ["Ga", 0.3333, 0.6667, 0.5079], ["Ga", 0.3333, 0.1667, 0.5079], ["Ga", 0.5, 0.5, 0.5079], ["Ga", 0.6667, 0.8333, 0.5079], ["Ga", 0.5, 0.0, 0.5079], ["Ga", 0.6667, 0.3333, 0.5079], ["Ga", 0.8333, 0.6667, 0.5079], ["Ga", 0.8333, 0.1667, 0.5079], ["N", 0.1667, 0.6667, 0.4937], ["N", 0.3333, 1.0, 0.4937], ["N", 0.1667, 0.1667, 0.4937], ["N", 0.3333, 0.5, 0.4937], ["N", 0.5, 0.8333, 0.4937], ["N", 0.5, 0.3333, 0.4937], ["N", 0.6667, 0.6667, 0.4937], ["N", 0.8333, 1.0, 0.4937], ["N", 0.6667, 0.1667, 0.4937], ["N", 0.8333, 0.5, 0.4937], ["N", 0.0, 0.8333, 0.4937], ["N", 1.0, 0.3333, 0.4937], ["Ga", 0.1667, 0.6667, 0.4502], ["Ga", 0.3333, 1.0, 0.4502], ["Ga", 0.1667, 0.1667, 0.4502], ["Ga", 0.3333, 0.5, 0.4502], ["Ga", 0.5, 0.8333, 0.4502], ["Ga", 0.5, 0.3333, 0.4502], ["Ga", 0.6667, 0.6667, 0.4502], ["Ga", 0.8333, 1.0, 0.4502], ["Ga", 0.6667, 0.1667, 0.4502], ["Ga", 0.8333, 0.5, 0.4502], ["Ga", 0.0, 0.8333, 0.4502], ["Ga", 1.0, 0.3333, 0.4502], ["N", 0.0, 0.5, 0.436], ["N", 0.1667, 0.8333, 0.436], ["N", 0.0, 0.0, 0.436], ["N", 0.1667, 0.3333, 0.436], ["N", 0.3333, 0.6667, 0.436], ["N", 0.3333, 0.1667, 0.436], ["N", 0.5, 0.5, 0.436], ["N", 0.6667, 0.8333, 0.436], ["N", 0.5, 0.0, 0.436], ["N", 0.6667, 0.3333, 0.436], ["N", 0.8333, 0.6667, 0.436], ["N", 0.8333, 0.1667, 0.436], ["Ga", 0.0, 0.5, 0.3925], ["Ga", 0.1667, 0.8333, 0.3925], ["Ga", 0.0, 0.0, 0.3925], ["Ga", 0.1667, 0.3333, 0.3925], ["Ga", 0.3333, 0.6667, 0.3925], ["Ga", 0.3333, 0.1667, 0.3925], ["Ga", 0.5, 0.5, 0.3925], ["Ga", 0.6667, 0.8333, 0.3925], ["Ga", 0.5, 0.0, 0.3925], ["Ga", 0.6667, 0.3333, 0.3925], ["Ga", 0.8333, 0.6667, 0.3925], ["Ga", 0.8333, 0.1667, 0.3925], ["N", 0.1667, 0.6667, 0.3783], ["N", 0.3333, 1.0, 0.3783], ["N", 0.1667, 0.1667, 0.3783], ["N", 0.3333, 0.5, 0.3783], ["N", 0.5, 0.8333, 0.3783], ["N", 0.5, 0.3333, 0.3783], ["N", 0.6667, 0.6667, 0.3783], ["N", 0.8333, 1.0, 0.3783], ["N", 0.6667, 0.1667, 0.3783], ["N", 0.8333, 0.5, 0.3783], ["N", 0.0, 0.8333, 0.3783], ["N", 1.0, 0.3333, 0.3783], ["H", 0.3333, 1.0, 0.3556], ["H", 0.1667, 0.1667, 0.3556], ["H", 0.3333, 0.5, 0.3556], ["H", 0.5, 0.8333, 0.3556], ["H", 0.6667, 0.6667, 0.3556], ["H", 0.6667, 0.1667, 0.3556], ["H", 0.8333, 0.5, 0.3556], ["H", 0.0, 0.8333, 0.3556], ["H", 1.0, 0.3333, 0.3556], ["Ga", 0.9937, 0.5014, 0.0009], ["Ga", 0.1657, 0.8317, 0.0032], ["Ga", 0.9985, 0.0024, 0.0003], ["Ga", 0.1653, 0.3336, 0.9972], ["Ga", 0.325, 0.6652, 0.9986], ["Ga", 0.3344, 0.1696, 0.0019], ["Ga", 0.4985, 0.5066, 0.9991], ["Ga", 0.6689, 0.8361, 0.9996], ["Ga", 0.4984, 0.0018, 0.0017], ["Ga", 0.6637, 0.3328, 0.0002], ["Ga", 0.8275, 0.664, 0.9996], ["Ga", 0.8345, 0.1675, 0.9994], ["N", 0.1627, 0.664, 0.0155], ["N", 0.3322, 0.001, 0.0159], ["N", 0.1664, 0.1704, 0.014], ["N", 0.3282, 0.4996, 0.0132], ["N", 0.4964, 0.8309, 0.0128], ["N", 0.4999, 0.3396, 0.014], ["N", 0.6646, 0.6689, 0.0145], ["N", 0.8339, 0.0025, 0.0147], ["N", 0.6693, 0.1692, 0.0146], ["N", 0.8272, 0.4992, 0.0151], ["N", 0.9954, 0.8328, 0.0137], ["N", 0.0008, 0.3356, 0.0127], ["Ga", 0.1666, 0.6658, 0.0582], ["Ga", 0.3335, 0.0003, 0.0586], ["Ga", 0.1666, 0.1679, 0.0574], ["Ga", 0.3322, 0.4995, 0.0569], ["Ga", 0.4993, 0.8323, 0.057], ["Ga", 0.5007, 0.3351, 0.0575], ["Ga", 0.6664, 0.6668, 0.0575], ["Ga", 0.8333, 0.0003, 0.0577], ["Ga", 0.6679, 0.1676, 0.0577], ["Ga", 0.8323, 0.5, 0.0579], ["Ga", 0.9984, 0.833, 0.0575], ["Ga", 0.0007, 0.3335, 0.0569], ["N", 0.0, 0.5, 0.0719], ["N", 0.1667, 0.8333, 0.0719], ["N", 0.0, 0.0, 0.0719], ["N", 0.1667, 0.3333, 0.0719], ["N", 0.3333, 0.6667, 0.0719], ["N", 0.3333, 0.1667, 0.0719], ["N", 0.5, 0.5, 0.0719], ["N", 0.6667, 0.8333, 0.0719], ["N", 0.5, 0.0, 0.0719], ["N", 0.6667, 0.3333, 0.0719], ["N", 0.8333, 0.6667, 0.0719], ["N", 0.8333, 0.1667, 0.0719], ["Ga", 0.0, 0.5, 0.1154], ["Ga", 0.1667, 0.8333, 0.1154], ["Ga", 0.0, 0.0, 0.1154], ["Ga", 0.1667, 0.3333, 0.1154], ["Ga", 0.3333, 0.6667, 0.1154], ["Ga", 0.3333, 0.1667, 0.1154], ["Ga", 0.5, 0.5, 0.1154], ["Ga", 0.6667, 0.8333, 0.1154], ["Ga", 0.5, 0.0, 0.1154], ["Ga", 0.6667, 0.3333, 0.1154], ["Ga", 0.8333, 0.6667, 0.1154], ["Ga", 0.8333, 0.1667, 0.1154], ["N", 0.1667, 0.6667, 0.1296], ["N", 0.3333, 1.0, 0.1296], ["N", 0.1667, 0.1667, 0.1296], ["N", 0.3333, 0.5, 0.1296], ["N", 0.5, 0.8333, 0.1296], ["N", 0.5, 0.3333, 0.1296], ["N", 0.6667, 0.6667, 0.1296], ["N", 0.8333, 1.0, 0.1296], ["N", 0.6667, 0.1667, 0.1296], ["N", 0.8333, 0.5, 0.1296], ["N", 0.0, 0.8333, 0.1296], ["N", 1.0, 0.3333, 0.1296], ["Ga", 0.1667, 0.6667, 0.1731], ["Ga", 0.3333, 1.0, 0.1731], ["Ga", 0.1667, 0.1667, 0.1731], ["Ga", 0.3333, 0.5, 0.1731], ["Ga", 0.5, 0.8333, 0.1731], ["Ga", 0.5, 0.3333, 0.1731], ["Ga", 0.6667, 0.6667, 0.1731], ["Ga", 0.8333, 1.0, 0.1731], ["Ga", 0.6667, 0.1667, 0.1731], ["Ga", 0.8333, 0.5, 0.1731], ["Ga", 0.0, 0.8333, 0.1731], ["Ga", 1.0, 0.3333, 0.1731], ["N", 0.0, 0.5, 0.1873], ["N", 0.1667, 0.8333, 0.1873], ["N", 0.0, 0.0, 0.1873], ["N", 0.1667, 0.3333, 0.1873], ["N", 0.3333, 0.6667, 0.1873], ["N", 0.3333, 0.1667, 0.1873], ["N", 0.5, 0.5, 0.1873], ["N", 0.6667, 0.8333, 0.1873], ["N", 0.5, 0.0, 0.1873], ["N", 0.6667, 0.3333, 0.1873], ["N", 0.8333, 0.6667, 0.1873], ["N", 0.8333, 0.1667, 0.1873], ["Ga", 0.0, 0.5, 0.2308], ["Ga", 0.1667, 0.8333, 0.2308], ["Ga", 0.0, 0.0, 0.2308], ["Ga", 0.1667, 0.3333, 0.2308], ["Ga", 0.3333, 0.6667, 0.2308], ["Ga", 0.3333, 0.1667, 0.2308], ["Ga", 0.5, 0.5, 0.2308], ["Ga", 0.6667, 0.8333, 0.2308], ["Ga", 0.5, 0.0, 0.2308], ["Ga", 0.6667, 0.3333, 0.2308], ["Ga", 0.8333, 0.6667, 0.2308], ["Ga", 0.8333, 0.1667, 0.2308], ["N", 0.1667, 0.6667, 0.245], ["N", 0.3333, 1.0, 0.245], ["N", 0.1667, 0.1667, 0.245], ["N", 0.3333, 0.5, 0.245], ["N", 0.5, 0.8333, 0.245], ["N", 0.5, 0.3333, 0.245], ["N", 0.6667, 0.6667, 0.245], ["N", 0.8333, 1.0, 0.245], ["N", 0.6667, 0.1667, 0.245], ["N", 0.8333, 0.5, 0.245], ["N", 0.0, 0.8333, 0.245], ["N", 1.0, 0.3333, 0.245], ["H", 0.3333, 1.0, 0.2677], ["H", 0.1667, 0.1667, 0.2677], ["H", 0.3333, 0.5, 0.2677], ["H", 0.5, 0.8333, 0.2677], ["H", 0.6667, 0.6667, 0.2677], ["H", 0.6667, 0.1667, 0.2677], ["H", 0.8333, 0.5, 0.2677], ["H", 0.0, 0.8333, 0.2677], ["H", 1.0, 0.3333, 0.2677], ["O", 0.4598, 0.509, 0.7816], ["O", 0.7084, 0.668, 0.7194], ["O", 0.5445, 0.8438, 0.9163], ["O", 0.2146, 0.1974, 0.7171], ["O", 0.6074, 0.0271, 0.8623], ["Zr", 0.6945, 0.5232, 0.6923], ["O", 0.2466, 0.6484, 0.7281], ["O", 0.7898, 0.4341, 0.7182], ["O", 0.2746, 0.6353, 0.9579], ["O", 0.922, 0.7751, 0.835], ["O", 0.6124, 0.4305, 0.7617], ["Al", 0.1564, 0.4269, 0.876], ["O", 0.0075, 0.9794, 0.666], ["O", 0.8587, 0.4939, 0.8142], ["Zr", 0.1205, 0.6894, 0.7558], ["O", 0.3657, 0.9576, 0.8269], ["Zr", 0.6515, 0.969, 0.6907], ["Zr", 0.7295, 0.0406, 0.7693], ["Zr", 0.8365, 0.1275, 0.855], ["O", 0.0297, 0.0274, 0.9594], ["Zr", 0.345, 0.3708, 0.6853], ["O", 0.7535, 0.0185, 0.8116], ["O", 0.9484, 0.1778, 0.7632], ["O", 0.8505, 0.1553, 0.9582], ["O", 0.6527, 0.823, 0.764], ["O", 0.1743, 0.5368, 0.9062], ["O", 0.8325, 0.7806, 0.9017], ["O", 0.931, 0.9511, 0.7833], ["Zr", 0.5279, 0.8181, 0.8719], ["Zr", 0.007, 0.845, 0.876], ["O", 0.291, 0.3847, 0.8904], ["O", 0.4265, 0.1647, 0.7427], ["Zr", 0.5132, 0.4503, 0.8788], ["Zr", 0.3219, 0.5148, 0.8128], ["O", 0.7486, 0.6718, 0.7958], ["O", 0.3519, 0.0594, 0.9142], ["Zr", 0.6638, 0.0301, 0.9318], ["O", 0.2257, 0.2932, 0.8278], ["O", 0.5036, 0.3515, 0.7084], ["Al", 0.9158, 0.3789, 0.7994], ["O", 0.8975, 0.522, 0.91], ["O", 0.8579, 0.68, 0.6668], ["O", 0.6764, 0.4745, 0.8524], ["Zr", 0.8569, 0.4885, 0.8651], ["Zr", 0.646, 0.2782, 0.7496], ["O", 0.6999, 0.8535, 0.9594], ["O", 0.2935, 0.9866, 0.704], ["O", 0.486, 0.2536, 0.8017], ["O", 0.2017, 0.3584, 0.7723], ["O", 0.3137, 0.6749, 0.6635], ["Zr", 0.2335, 0.7406, 0.8394], ["Zr", 0.3821, 0.0492, 0.7882], ["Al", 0.4969, 0.163, 0.9412], ["Zr", 0.0098, 0.1144, 0.6982], ["O", 0.488, 0.8393, 0.7161], ["Zr", 0.4373, 0.6757, 0.7462], ["O", 0.6499, 0.3249, 0.9585], ["O", 0.4072, 0.7095, 0.837], ["O", 0.5194, 0.0333, 0.9618], ["Al", 0.0631, 0.3513, 0.7505], ["O", 0.6565, 0.161, 0.7118], ["O", 0.9651, 0.2694, 0.8186], ["Al", 0.0235, 0.8231, 0.6852], ["O", 0.9607, 0.5167, 0.9613], ["O", 0.5035, 0.617, 0.9001], ["Al", 0.2128, 0.0297, 0.7357], ["O", 0.548, 0.0456, 0.77], ["O", 0.9849, 0.0491, 0.8404], ["O", 0.7162, 0.8605, 0.8575], ["Al", 0.9291, 0.6754, 0.8035], ["Zr", 0.4335, 0.0542, 0.8731], ["Zr", 0.9982, 0.1548, 0.9285], ["O", 0.0957, 0.8088, 0.9118], ["O", 0.7887, 0.6333, 0.9591], ["Zr", 0.1779, 0.9848, 0.9382], ["O", 0.4841, 0.517, 0.8371], ["Zr", 0.2774, 0.7829, 0.6928], ["O", 0.661, 0.8466, 0.6625], ["O", 0.1536, 0.8235, 0.6612], ["O", 0.3435, 0.8428, 0.8782], ["Zr", 0.4699, 0.1516, 0.6914], ["O", 0.4106, 0.2415, 0.8699], ["O", 0.4956, 0.0023, 0.6655], ["O", 0.3611, 0.2051, 0.6624], ["O", 0.5246, 0.5074, 0.6634], ["O", 0.1572, 0.2919, 0.6649], ["O", 0.2241, 0.1288, 0.7728], ["O", 0.835, 0.1521, 0.6668], ["O", 0.0223, 0.9315, 0.7207], ["Zr", 0.3258, 0.5143, 0.9323], ["O", 0.8237, 0.0661, 0.9033], ["Zr", 0.861, 0.3351, 0.69], ["O", 0.1679, 0.3321, 0.9534], ["Zr", 0.1012, 0.6449, 0.9318], ["O", 0.3282, 0.6602, 0.7819], ["O", 0.6737, 0.333, 0.6652], ["Zr", 0.3823, 0.3347, 0.7533], ["O", 0.0389, 0.249, 0.8812], ["O", 0.235, 0.9048, 0.7592], ["O", 0.1109, 0.7176, 0.8033], ["O", 0.169, 0.8231, 0.9627], ["O", 0.1962, 0.9962, 0.8601], ["Al", 0.7712, 0.4826, 0.9389], ["Zr", 0.1947, 0.1779, 0.8653], ["O", 0.3477, 0.1559, 0.9616], ["Zr", 0.6789, 0.7022, 0.9301], ["O", 0.7725, 0.2606, 0.7776], ["Zr", 0.8358, 0.802, 0.7493], ["O", 0.1667, 0.5143, 0.8431], ["O", 0.4855, 0.5445, 0.959], ["O", 0.0884, 0.0559, 0.9047], ["O", 0.0471, 0.6731, 0.8631], ["O", 0.6001, 0.153, 0.9107], ["O", 0.9385, 0.6999, 0.7633], ["O", 0.0116, 0.3102, 0.7131], ["O", 0.3767, 0.4863, 0.7239], ["O", 0.8319, 0.3054, 0.8624], ["Zr", 0.7981, 0.8543, 0.8191], ["O", 0.6394, 0.4849, 0.9142], ["Zr", 0.5998, 0.4667, 0.8076], ["Zr", 0.0656, 0.1623, 0.7972], ["O", 0.9787, 0.4739, 0.6625], ["O", 0.0772, 0.7263, 0.7117], ["O", 0.0299, 0.4726, 0.769], ["O", 0.8151, 0.0007, 0.719]]}, "definitions": "The barrier for holes is the channel's valence edge less the insulator's, and that for electrons is the insulator's conduction edge less the channel's. By our own rule, the glass's valence edge passes over one filled level for every 20 anions, which in oxides usually puts it 0.2 to 0.7 eV under the highest, and with nitrogen can put it further. Its conduction edge passes over up to as many empty levels that are spread over fewer than ten atoms.", "run_times": ["r²SCAN and HSE06 on the channel's crystal (4 atoms): 11 s on 16 vCPUs (Intel Xeon).", "melt, quench and vibrations of the glass with PET-MAD, 6 runs (116 atoms): 927 to 3,151 s each on 4 vCPUs (AMD EPYC, Intel Xeon).", "r²SCAN relaxation of the glass in the DFT code, 6 runs (116 atoms): 116 to 660 s each on 16 vCPUs (AMD EPYC, Intel Xeon).", "levels of the glass in the DFT code, once with HSE06 and twice with dielectric-dependent PBE0, 6 runs (116 atoms): 345 to 671 s each on 16 vCPUs (AMD EPYC, Intel Xeon).", "melt and quench of the insulator on the channel with PET-MAD, 10 runs (293 atoms): 1,340 to 3,391 s each on 16 vCPUs (AMD EPYC, Intel Xeon).", "r²SCAN relaxation of the stack in the DFT code, 10 runs (383 atoms): 387 to 665 s each on 16 vCPUs (AMD EPYC, Intel Xeon)."]}